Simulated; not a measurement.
{"formula": "Tl3CrBr6", "space_group": "P2_1/c", "property": "Bader charges", "method": {"name": "r²SCAN+U+rVV10 (U = 1 eV on Cr), with Bader's analysis of the density", "program": "our DFT code", "known_error": "In our tests on over 100 crystals, our DFT code's and VASP's mean charges of an element differed by 0.01 e in the median, and by about 0.3 e at most, in perchlorates, where our DFT code's match a calculation with all the electrons."}, "notes": ["A Bader charge is not an oxidation state: in a salt it's usually smaller, and in an alloy it also counts how the atoms share the space.", "Our own script averages the atoms' charges, and gives any maximum of the density on a bond between two like atoms of a non-metal or metalloid to those atoms.", "The values leave out spin–orbit coupling.", "The remaining notes are on the crystal's structure and ground state.", "In our tests on five chlorides and bromides, the gap in r²SCAN with a U was up to 1.5 eV too narrow.", "r²SCAN+U+rVV10 can choose the wrong magnetic order, or give one to a crystal that really has none."], "caution": "The crystal's structure or ground state is in some doubt; see the notes after the results.", "structure": {"cell": {"a": 7.075, "b": 8.322, "c": 12.34, "beta": 120.2}, "sites": [["Tl", "2a", 0, 0, 0], ["Tl", "4e", 0.1981, 0.0908, 0.7515], ["Cr", "2d", 0.5, 0, 0.5], ["Br", "4e", 0.1615, 0.1495, 0.4633], ["Br", "4e", 0.295, 0.7353, 0.4364], ["Br", "4e", 0.4025, 0.0503, 0.2763]], "relaxed_in": "r²SCAN+U+rVV10 (U = 1 eV on Cr)", "starting_structure": "a calculated one from the Alexandria database"}, "values": {"mean_charges_e": {"Tl": 0.7, "Cr": 1.5, "Br": -0.6}, "mean_basin_volumes_Å3": {"Tl": 30.9, "Cr": 10.3, "Br": 35.1}}, "ground_state": {"method": "r²SCAN+U+rVV10", "program": "our DFT code", "energy_above_hull_meV_per_atom": 27, "magnetic_order": "ferromagnetic", "kind_of_order_is_decided_in_this_method": false}, "notes_on_the_results": {"notes": ["The remaining notes are on the crystal's structure and ground state.", "Another structure of this formula, one built by analogy with a form of Rb₃CrBr₆, in space group R-3c, lies 7 meV per atom below the crystal.", "The magnetic order is undecided, since the lowest states are too close to rank with confidence. The spins lie 7.1 Å or more apart and hardly couple, so they would be paramagnetic at all but the lowest temperatures.", "The gap depends on the order: in r²SCAN+U+rVV10 and on the same k-points, another state, with opposed spins and no net moment, has a gap that is 0.16 eV wider."]}, "run_times": {"this_property": ["Our DFT code, r²SCAN+U+rVV10 single point with Bader charges (20 atoms, 72 k-points, spin-polarised): 79 s on 16 vCPUs (Intel Xeon)."]}}